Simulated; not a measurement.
{"formula": "La2Co3NiP4", "space_group": "P-4m2", "property": "surface energy and work function", "of": {"face": "(1 0 1)", "terminations": ["2 La, with NiP at 0.93 Å beneath it as cut", "CoP, with Co at 0.40 Å beneath it as cut"]}, "method": {"name": "r²SCAN on a slab", "program": "dft", "known_error": "In our r²SCAN tests on four faces of Fe and Ni, work functions were 0.25 to 1.0 eV too low, and Fe's mean surface energy matched measurement; other magnets' are untested."}, "notes": ["The slab was started in the crystal's magnetic order, and no other was tried at the face.", "The surface stress is rough: in our test on one face of a metal, it went from 0.8 to 1.9 N/m with the mesh and the thickness.", "The moments are sizes, for each element's outermost atoms, however deep those lie. Each is within a sphere whose radius is about 0.4 of its atom's shortest bond, so a change in that bond at the face changes the value by that alone.", "The cut breaks 19.6 La–Co (3.11 to 3.26 Å), 19.6 La–P (3.04 to 3.07 Å), 7.3 Co–P (2.25 to 2.37 Å), 4.9 Co–Ni (2.86 Å), 2.4 La–Ni (3.11 Å) and 2.4 Ni–P (2.37 Å) bonds per nm², for the two new faces together.", "The slab's two sides differ, so its energy and stress are their means, and any pair of numbers is in the order of the terminations.", "The slab is bare and stoichiometric. A learned potential (PET-OMat) chose its cut and starting positions, from which r²SCAN relaxed it, with its middle held. A reconstruction may have been missed, and no other thickness was tried.", "The remaining notes are on the crystal's structure and ground state.", "r²SCAN puts the magnetic metals Cr, Fe and Co too low in energy beside many of their compounds, so one that has been made can seem unstable, most of all where that element is among its competing phases.", "r²SCAN can give a metal moments that are too large, or that the real one lacks, and can choose the wrong order."], "structure": {"cell": {"a": 4.047, "c": 9.265}, "sites": [["La", "2g", 0, 0.5, 0.2547], ["Co", "1a", 0, 0, 0], ["Co", "2g", 0, 0.5, 0.6071], ["Ni", "1b", 0.5, 0.5, 0], ["P", "1c", 0.5, 0.5, 0.5], ["P", "1d", 0, 0, 0.5], ["P", "2g", 0, 0.5, 0.8666]], "relaxed_in": "r²SCAN", "starting_structure": "a calculated one from the Alexandria database", "slab": {"atoms": 60, "thickness_A": 11.1, "surface_cell": {"a": 4.05, "b": 20.22, "gamma": 90.0}}}, "values": {"mean_surface_energy_J_per_m2": 1.54, "work_function_eV": [1.94, 4.77], "mean_tensile_surface_stress_averaged_over_directions_N_per_m": 1.6, "outer_atoms_move_out_from_slab_middle_A": [{"La": -0.18}, {"P": -0.09, "Co": -0.38}], "moment_within_spheres_of_topmost_atoms_μB": [{"Ni": 0.2, "Co": 0.09}, {"Ni": 0.29, "Co": 1.61}], "their_moment_within_spheres_in_the_crystal_μB": [{"Ni": 0.34, "Co": 0.06}, {"Ni": 0.34, "Co": 1.34}]}, "ground_state": {"method": "r²SCAN", "program": "dft", "energy_above_hull_meV_per_atom": 44, "magnetic_order": "antiferromagnetic"}, "notes_on_the_results": {"notes": ["Another cut of this face gives 1.37 J/m², as the mean of its two sides.", "Another cut of this face gives 1.46 J/m², as the mean of its two sides."]}, "run_times": {"this_property": ["The learned potential PET-OMat, first guess at the structure, which DFT may not use (20 atoms): 12 s on 4 vCPUs (AMD EPYC).", "The learned potential PET-OMat, screening and relaxations of candidate slabs, 5 runs: from 31 s (at most 96 atoms, 1 face) to 1.9 min (at most 126 atoms, 6 faces) on 16 vCPUs, summing to 5.1 min.", "r²SCAN relaxation in a fixed cell, 7 runs (spin-polarised, cell with vacuum): from 53 s (20 atoms, 81 k-points, 5 steps) to 11 min (60 atoms, 18 k-points, 6 steps) on 16 vCPUs, summing to 43 min.", "r²SCAN single point, 11 runs (spin-polarised): from 37 s (20 atoms, 784 k-points) to 15 min (60 atoms, 42 k-points, cell with vacuum) on 16 vCPUs, summing to 51 min.", "Together these used 26 vCPU-hours.", "These runs were for 7 cuts of its faces together."]}}